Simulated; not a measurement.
{"series": "The Si vacancy on OsSi (CsCl type)", "what_changes": "the face", "about": "These values are gathered from the members' own records, and the series may have further members that aren't given here. A pair of members is compared in the methods that have both. The methods disagree on it if two put it in opposite orders, each by more than any stated margin, and it's otherwise too close to tell if one is within that margin. Signs are counted likewise. A percentage is null where the mean size is within the margin. Agreement between methods doesn't show that they're right.", "quantities": [{"quantity": "its migration barrier in the easiest direction, in eV", "methods_and_checks": ["Plane-wave DFT, on the structures of each member's meta-GGA, which began from a learned potential's search. PBEsol and RPBE are single points. A migration barrier is the highest saddle of the lowest route found on which the defect advances without end, over the lowest form that has the same atoms, which needn't lie on that route. The faces are bare and relaxed, and are ideal cuts unless a note says otherwise. A plane's energy here is the mean of an ideal cut's two sides, so a single face of another plane can be lower. This method missed its lab check. The main method differed from 11 measured barriers of a metal's own adatom, on faces of Al, Cu, Ir, Rh and W, by 22% on average (9 too high), and gave no value for 1 more. Our limit for passing is 20%. Vacancies, formation energies and compounds' faces are unchecked."], "members": [{"member": "(110)", "note": "Its cell has 80 sites. In r²SCAN the Os vacancy on (110) forms for under 0.15 eV, so in equilibrium this face wouldn't stay as it was cut. In r²SCAN the Si adatom on (110) forms for under 0.15 eV, so in equilibrium this face wouldn't stay as it was cut.", "r²SCAN": 0.43, "PBEsol": 0.53, "RPBE": 0.43}, {"member": "(111)", "note": "Its cell has 99 sites. In r²SCAN the Si adatom on (111) forms for under 0.15 eV, so in equilibrium this face wouldn't stay as it was cut.", "r²SCAN": 0.31, "PBEsol": 0.53, "RPBE": 0.42}], "agreement": {"margin": 0.05, "all methods": {"on_each_member's_sign": {"agree": 2, "disagree": 0}, "on_each_pair's_order": {"agree": 0, "disagree": 0, "too_close_to_tell": 1}}, "PBEsol against r²SCAN": {"on_each_member's_sign": {"agree": 2, "disagree": 0}, "on_each_pair's_order": {"agree": 0, "disagree": 0, "too_close_to_tell": 1}, "mean_difference": 0.16, "mean_absolute_difference_as_percent_of_the_mean_size": 43.2, "mean_absolute_difference_in_changes_between_members_as_percent_of_their_mean_size": 100.0}, "RPBE against r²SCAN": {"on_each_member's_sign": {"agree": 2, "disagree": 0}, "on_each_pair's_order": {"agree": 0, "disagree": 0, "too_close_to_tell": 1}, "mean_difference": 0.055, "mean_absolute_difference_as_percent_of_the_mean_size": 14.9, "mean_absolute_difference_in_changes_between_members_as_percent_of_their_mean_size": 91.7}}}, {"quantity": "its activation energy in the easiest direction, with its effective formation from the bulk at the exact composition, in eV", "methods_and_checks": ["Plane-wave DFT, on the structures of each member's meta-GGA, which began from a learned potential's search. PBEsol and RPBE are single points. A migration barrier is the highest saddle of the lowest route found on which the defect advances without end, over the lowest form that has the same atoms, which needn't lie on that route. The faces are bare and relaxed, and are ideal cuts unless a note says otherwise. A plane's energy here is the mean of an ideal cut's two sides, so a single face of another plane can be lower. This method missed its lab check. The main method differed from 11 measured barriers of a metal's own adatom, on faces of Al, Cu, Ir, Rh and W, by 22% on average (9 too high), and gave no value for 1 more. Our limit for passing is 20%. Vacancies, formation energies and compounds' faces are unchecked."], "members": [{"member": "(110)", "note": "Its cell has 80 sites. In r²SCAN the Os vacancy on (110) forms for under 0.15 eV, so in equilibrium this face wouldn't stay as it was cut. In r²SCAN the Si adatom on (110) forms for under 0.15 eV, so in equilibrium this face wouldn't stay as it was cut. Among the single defects, which set the chemical potentials: The search found other magnetic states, lower by up to 0.09 eV in r²SCAN. Their energies are used, but their structures weren't relaxed again. r²SCAN tends to overstate metals' magnetism.", "r²SCAN": 3.19, "PBEsol": 3.18, "RPBE": 2.78}, {"member": "(111)", "note": "Its cell has 99 sites. In r²SCAN the Si adatom on (111) forms for under 0.15 eV, so in equilibrium this face wouldn't stay as it was cut. Among the single defects, which set the chemical potentials: The search found other magnetic states, lower by up to 0.09 eV in r²SCAN. Their energies are used, but their structures weren't relaxed again. r²SCAN tends to overstate metals' magnetism.", "r²SCAN": 2.32, "PBEsol": 2.41, "RPBE": 2.1}], "agreement": {"margin": 0.05, "all methods": {"on_each_member's_sign": {"agree": 2, "disagree": 0}, "on_each_pair's_order": {"agree": 1, "disagree": 0}}, "PBEsol against r²SCAN": {"on_each_member's_sign": {"agree": 2, "disagree": 0}, "on_each_pair's_order": {"agree": 1, "disagree": 0}, "mean_difference": 0.04, "mean_absolute_difference_as_percent_of_the_mean_size": 1.8, "mean_absolute_difference_in_changes_between_members_as_percent_of_their_mean_size": 11.5}, "RPBE against r²SCAN": {"on_each_member's_sign": {"agree": 2, "disagree": 0}, "on_each_pair's_order": {"agree": 1, "disagree": 0}, "mean_difference": -0.315, "mean_absolute_difference_as_percent_of_the_mean_size": 11.4, "mean_absolute_difference_in_changes_between_members_as_percent_of_their_mean_size": 21.8}}}]}